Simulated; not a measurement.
{"material": "amorphous SiO₂/largely crystalline HfO₂ with an oxide layer of 75% Ta and 25% Ba", "family": "dipole layers between amorphous silica and largely crystalline hafnia", "design": {"dopant": "Ta", "codopant": "Ba", "share": 25}, "added_cations_1e14_per_cm2": {"Ba": 1.81, "Ta": 5.44}, "method": "Learned potentials made this structure. NEP89 quenched the two films, and PET-MAD relaxed them, and then, with every mass set to 25 u, melted the middle of the stack at 5000 K, held it at 3200 K for 4.5 ps, cooled it to 1400 K in 9 ps and then to 100 K, and relaxed it. r²SCAN at 500 eV (PAW, Γ point, dipole correction) then relaxed it for up to 12 steps, towards 0.12 eV/Å. Atoms tagged 0 stayed where the potentials put them, and those tagged 2 moved as one body. The undoped stacks' and crystalline oxides' values were calculated beforehand in the DFT code, with the same PAW files. A threshold shift is the vacuum step of a blank, which is the same stack with a layer of HfO₂, less this stack's.", "check_against_measurements": "This method missed its check: for six elements, differences between mean shifts were 0.32 V off, where 0.25 was allowed and predicting no change gives 0.44. That supports a large change's direction, and not its size. The other quantities are unchecked. No measured shift was compared for Ba.", "limits": "There is no silicon channel, gate metal or fixed charge, and the layer was put at the interface by hand. The potentials have no explicit long-range electrostatics. PET-MAD's energies favour large dipoles more than r²SCAN's do, so it probably exaggerates differences between layers. The slab's free faces can set its gap. The melt's height is fixed by an assumed volume for each oxide, which the added thickness mostly repeats.", "note": "This is one small glass. Its step scatters from glass to glass by 0.6 to 1.2 V, depending on the layer, so only the mean of many is a prediction. A state's shares are as the DFT code divides it among the atoms, and another division would give other shares.", "zero_of_the_shifts": "The blank only adds HfO₂ to HfO₂, which should shift nothing, yet its vacuum step lies 0.26 ± 0.05 V from that of the stack with no layer, for an unknown cause. So the zero of these shifts is unsure by about that much, and those from the blank were mostly more negative than the measured ones.", "threshold_shift_of_all_cells_V": {"mean": -0.51, "standard_error": 0.082, "cells": 127, "mean_from_the_stack_with_no_layer": -0.246}, "r2SCAN": {"vacuum_step_hafnia_less_silica_eV": -1.681, "slab_gap_eV": 3.976, "highest_filled_state_shares": {"O": 0.95, "Si": 0.02, "Hf": 0.01, "Ba": 0.02, "Ta": 0.01}, "lowest_empty_state_shares": {"O": 0.35, "Si": 0.0, "Hf": 0.17, "Ba": 0.0, "Ta": 0.47}, "threshold_shift_V": 0.579, "largest_force_left_eV_per_angstrom": 0.094, "dopants": {"Ba": {"effective_coordination_number": 6.11, "oxygen_bond_angstrom": 2.755, "share_of_its_oxygens_on_Si": 0.57, "share_of_its_oxygens_on_Hf": 0.64}, "Ta": {"effective_coordination_number": 5.14, "oxygen_bond_angstrom": 1.947, "share_of_its_oxygens_on_Si": 0.36, "share_of_its_oxygens_on_Hf": 0.54}}, "Si_O_Si_bridges": 40, "oxygens_on_one_Si": 16, "O_O_bonds": 0}, "structure_from_the_learned_potentials": {"cell_angstrom": [10.5, 10.5, 30.0], "elements": "O Si O Si O O Si Si O Si O Si O O O O Si O O O O Si Si O O O Si O O O O O Si O O O O Si O O O O Si O O Si Si Si O O O Si O O Si O O O O O O Si Si O O O O O Si Si Si Si O O O O O Hf O Hf O Hf O O O O Hf O O O Hf O O O Hf Hf O O O O O Hf O O O Hf O O O O O Hf Hf Hf Hf Hf Hf O O Hf O O O O Hf Hf O Hf O O Hf O Hf O O O O Hf Hf Hf O O O O O O O O O O O O O Ba Ta O Ta Ba Ta O O O Ta O O Ta O O Ta", "tags": "1100011110000011101010000110011010101000100101000000110010011111111111001212111211112212122112111112212212221221121221222122121222221111221212111111111111111111111111111", "positions_angstrom": [[4.157, 7.284, 15.326], [7.141, 2.058, 17.105], [5.775, 4.204, 5.677], [0.482, 7.724, 6.321], [7.397, 4.171, 7.687], [4.362, 0.312, 9.5], [5.765, 0.911, 10.172], [4.656, 8.648, 15.97], [8.558, 6.889, 12.447], [7.151, 4.893, 6.24], [1.87, 5.605, 8.556], [2.647, 4.184, 8.566], [4.549, 8.046, 6.578], [10.038, 4.964, 7.552], [6.566, 2.28, 9.677], [6.822, 10.228, 9.911], [5.144, 6.759, 10.068], [0.224, 9.252, 5.776], [4.541, 8.252, 10.184], [6.677, 8.81, 7.691], [3.717, 3.73, 12.506], [1.114, 0.074, 6.229], [10.056, 5.0, 5.921], [2.691, 8.866, 8.482], [0.391, 0.531, 7.597], [2.86, 3.483, 10.009], [3.2, 4.508, 11.193], [0.072, 7.45, 7.896], [1.223, 1.496, 5.448], [10.275, 5.754, 10.101], [0.73, 0.861, 12.048], [8.544, 4.627, 5.416], [3.496, 9.446, 9.802], [0.797, 4.043, 5.44], [3.122, 0.78, 13.026], [3.434, 2.932, 5.732], [8.963, 2.205, 12.405], [5.918, 7.465, 7.21], [4.088, 4.281, 7.831], [10.306, 6.548, 5.438], [7.562, 0.857, 14.47], [8.363, 1.619, 7.782], [0.286, 5.98, 8.577], [0.293, 3.251, 10.877], [2.669, 10.062, 6.282], [9.16, 5.904, 13.56], [9.507, 0.617, 8.404], [7.537, 9.067, 9.037], [5.611, 6.534, 8.502], [2.092, 7.518, 6.269], [8.942, 9.605, 8.509], [4.738, 3.371, 6.634], [5.838, 1.095, 17.041], [9.717, 1.141, 9.932], [7.131, 2.637, 8.172], [1.788, 3.089, 7.694], [10.165, 4.935, 12.742], [5.706, 2.26, 7.405], [6.842, 6.506, 6.272], [7.9, 7.929, 10.106], [5.364, 1.199, 11.706], [10.122, 1.816, 11.351], [7.397, 7.635, 11.633], [6.208, 6.584, 11.275], [1.857, 5.287, 11.658], [4.103, 5.619, 10.499], [8.567, 1.272, 17.107], [2.466, 9.641, 11.028], [1.943, 10.351, 12.42], [0.328, 4.789, 11.297], [1.808, 2.898, 6.056], [3.081, 8.616, 6.916], [3.748, 10.038, 16.023], [1.943, 8.991, 24.58], [7.364, 0.036, 19.106], [5.443, 8.989, 24.576], [8.737, 8.798, 15.721], [0.359, 6.807, 20.439], [4.135, 2.109, 15.086], [3.694, 2.591, 24.142], [0.004, 2.885, 18.353], [3.59, 1.282, 20.434], [4.1, 3.023, 17.953], [1.913, 5.474, 21.045], [3.696, 4.061, 22.751], [7.195, 4.06, 22.76], [5.349, 4.108, 19.261], [1.952, 6.548, 24.524], [2.029, 7.836, 20.108], [0.193, 4.064, 22.763], [7.192, 2.587, 24.146], [9.005, 0.152, 20.938], [5.443, 0.106, 20.903], [8.942, 6.547, 24.531], [3.525, 6.632, 20.472], [8.978, 4.3, 19.013], [5.271, 7.86, 20.322], [7.412, 8.142, 18.907], [0.411, 5.345, 18.975], [1.947, 3.739, 24.572], [7.197, 1.334, 22.56], [5.602, 9.424, 19.087], [3.701, 6.589, 22.565], [0.186, 1.338, 22.565], [8.987, 5.311, 17.233], [5.446, 5.178, 23.048], [0.191, 9.309, 22.766], [7.196, 6.587, 22.569], [3.985, 0.3, 18.713], [3.692, 9.309, 22.759], [8.941, 3.738, 24.58], [0.138, 6.398, 17.102], [2.09, 3.816, 18.216], [3.694, 7.84, 24.152], [0.248, 1.464, 20.3], [0.193, 7.842, 24.159], [8.943, 5.179, 23.055], [1.897, 0.27, 20.947], [5.444, 1.295, 24.512], [7.193, 7.839, 24.156], [3.692, 1.334, 22.56], [2.07, 2.609, 19.96], [7.195, 9.306, 22.761], [5.445, 6.545, 24.525], [8.076, 2.842, 14.116], [0.192, 2.591, 24.15], [8.974, 2.673, 20.434], [5.444, 10.423, 23.042], [0.195, 6.59, 22.574], [8.941, 8.99, 24.584], [1.942, 10.426, 23.048], [5.441, 3.737, 24.572], [7.132, 6.755, 20.42], [5.36, 2.601, 20.53], [6.967, 5.342, 18.912], [8.884, 5.472, 20.72], [1.941, 1.299, 24.516], [8.942, 10.426, 23.049], [7.247, 1.531, 20.461], [1.946, 5.18, 23.05], [3.622, 5.236, 18.97], [8.939, 1.296, 24.523], [1.993, 1.984, 17.03], [5.451, 5.385, 20.929], [0.37, 0.06, 15.794], [6.912, 8.854, 12.576], [9.944, 2.694, 15.325], [1.495, 9.187, 13.502], [7.12, 2.822, 18.621], [10.332, 0.16, 18.814], [9.062, 8.06, 20.843], [6.176, 2.943, 13.482], [6.085, 8.965, 15.234], [2.318, 6.128, 14.339], [4.543, 2.138, 13.163], [5.017, 8.359, 17.534], [9.002, 9.269, 19.374], [6.756, 6.13, 16.2], [0.063, 8.939, 14.88], [1.567, 5.031, 16.685], [1.113, 7.871, 16.092], [8.046, 4.948, 14.195], [7.662, 9.555, 14.257], [7.146, 3.226, 16.028], [10.038, 6.708, 14.668], [10.402, 1.64, 16.714], [10.146, 7.85, 18.593], [9.389, 9.415, 13.41], [3.892, 1.283, 16.764]]}, "structure_after_r2SCAN": {"cell_angstrom": [10.5, 10.5, 30.0], "elements": "O Si O Si O O Si Si O Si O Si O O O O Si O O O O Si Si O O O Si O O O O O Si O O O O Si O O O O Si O O Si Si Si O O O Si O O Si O O O O O O Si Si O O O O O Si Si Si Si O O O O O Hf O Hf O Hf O O O O Hf O O O Hf O O O Hf Hf O O O O O Hf O O O Hf O O O O O Hf Hf Hf Hf Hf Hf O O Hf O O O O Hf Hf O Hf O O Hf O Hf O O O O Hf Hf Hf O O O O O O O O O O O O O Ba Ta O Ta Ba Ta O O O Ta O O Ta O O Ta", "tags": "1100011110000011101010000110011010101000100101000000110010011111111111001212111211112212122112111112212212221221121221222122121222221111221212111111111111111111111111111", "positions_angstrom": [[4.23, 7.331, 15.127], [7.151, 2.065, 16.967], [5.775, 4.204, 5.677], [0.482, 7.724, 6.321], [7.397, 4.171, 7.687], [4.394, 0.316, 9.47], [5.788, 0.903, 10.163], [4.682, 8.69, 15.812], [8.605, 6.881, 12.367], [7.151, 4.893, 6.24], [1.87, 5.605, 8.556], [2.647, 4.184, 8.566], [4.549, 8.046, 6.578], [10.038, 4.964, 7.552], [6.572, 2.281, 9.675], [6.848, 10.22, 9.931], [5.149, 6.77, 10.058], [0.224, 9.252, 5.776], [4.556, 8.267, 10.185], [6.677, 8.81, 7.691], [3.736, 3.803, 12.493], [1.114, 0.074, 6.229], [10.056, 5.0, 5.921], [2.691, 8.866, 8.482], [0.391, 0.531, 7.597], [2.882, 3.472, 10.002], [3.208, 4.527, 11.158], [0.072, 7.45, 7.896], [1.223, 1.496, 5.448], [10.25, 5.771, 10.091], [0.734, 0.905, 12.028], [8.544, 4.627, 5.416], [3.518, 9.461, 9.778], [0.797, 4.043, 5.44], [3.126, 0.885, 12.961], [3.434, 2.932, 5.732], [8.972, 2.265, 12.323], [5.918, 7.465, 7.21], [4.088, 4.281, 7.831], [10.306, 6.548, 5.438], [7.565, 0.913, 14.339], [8.363, 1.619, 7.782], [0.286, 5.98, 8.577], [0.318, 3.268, 10.805], [2.669, 10.062, 6.282], [9.207, 5.921, 13.497], [9.507, 0.617, 8.404], [7.537, 9.067, 9.037], [5.611, 6.534, 8.502], [2.092, 7.518, 6.269], [8.942, 9.605, 8.509], [4.738, 3.371, 6.634], [5.847, 1.104, 16.933], [9.727, 1.138, 9.918], [7.131, 2.637, 8.172], [1.788, 3.089, 7.694], [10.198, 4.918, 12.712], [5.706, 2.26, 7.405], [6.842, 6.506, 6.272], [7.881, 7.884, 10.057], [5.41, 1.167, 11.706], [10.142, 1.848, 11.304], [7.407, 7.604, 11.589], [6.195, 6.568, 11.283], [1.858, 5.305, 11.592], [4.088, 5.641, 10.456], [8.586, 1.295, 16.962], [2.483, 9.695, 10.989], [1.973, 10.424, 12.363], [0.335, 4.793, 11.252], [1.808, 2.898, 6.056], [3.081, 8.616, 6.916], [3.761, 10.064, 15.847], [1.953, 8.998, 24.402], [7.377, 0.047, 18.942], [5.453, 8.996, 24.398], [8.774, 8.831, 15.62], [0.38, 6.822, 20.273], [4.232, 2.172, 15.009], [3.704, 2.599, 23.964], [0.028, 2.907, 18.199], [3.603, 1.306, 20.256], [4.1, 3.005, 17.854], [1.93, 5.487, 20.866], [3.706, 4.068, 22.574], [7.205, 4.067, 22.583], [5.374, 4.122, 19.098], [1.962, 6.555, 24.347], [2.046, 7.854, 19.956], [0.202, 4.071, 22.586], [7.202, 2.594, 23.969], [9.018, 0.155, 20.765], [5.445, 0.115, 20.724], [8.952, 6.554, 24.354], [3.538, 6.65, 20.3], [9.008, 4.32, 18.84], [5.29, 7.869, 20.147], [7.428, 8.146, 18.728], [0.452, 5.353, 18.813], [1.956, 3.747, 24.394], [7.207, 1.342, 22.383], [5.612, 9.442, 18.922], [3.711, 6.597, 22.388], [0.195, 1.345, 22.388], [9.041, 5.337, 17.077], [5.456, 5.186, 22.871], [0.2, 9.317, 22.589], [7.206, 6.595, 22.392], [3.979, 0.296, 18.55], [3.702, 9.316, 22.582], [8.951, 3.746, 24.402], [0.199, 6.41, 16.944], [2.116, 3.846, 18.076], [3.704, 7.848, 23.975], [0.27, 1.473, 20.13], [0.203, 7.85, 23.982], [8.953, 5.187, 22.878], [1.916, 0.287, 20.773], [5.454, 1.303, 24.334], [7.203, 7.847, 23.978], [3.702, 1.342, 22.383], [2.07, 2.624, 19.81], [7.205, 9.314, 22.584], [5.454, 6.552, 24.348], [8.08, 2.909, 14.009], [0.201, 2.599, 23.972], [8.989, 2.68, 20.264], [5.454, 10.43, 22.865], [0.205, 6.597, 22.397], [8.951, 8.998, 24.406], [1.951, 10.434, 22.871], [5.45, 3.745, 24.395], [7.148, 6.766, 20.246], [5.377, 2.619, 20.37], [6.995, 5.357, 18.744], [8.91, 5.49, 20.543], [1.951, 1.307, 24.339], [8.951, 10.434, 22.872], [7.264, 1.546, 20.29], [1.956, 5.187, 22.872], [3.643, 5.252, 18.805], [8.949, 1.304, 24.345], [2.017, 2.012, 16.874], [5.471, 5.395, 20.755], [0.402, 0.084, 15.675], [6.939, 8.834, 12.521], [9.966, 2.734, 15.191], [1.547, 9.245, 13.434], [7.137, 2.831, 18.477], [10.346, 0.174, 18.649], [9.06, 8.079, 20.685], [6.206, 3.073, 13.324], [6.138, 9.035, 15.147], [2.389, 6.127, 14.209], [4.591, 2.198, 13.098], [5.006, 8.372, 17.38], [9.012, 9.283, 19.211], [6.83, 6.283, 16.11], [0.121, 8.955, 14.779], [1.624, 5.045, 16.53], [1.193, 7.892, 15.977], [8.079, 5.005, 14.149], [7.709, 9.609, 14.154], [7.145, 3.246, 15.905], [10.104, 6.732, 14.583], [10.423, 1.673, 16.569], [10.165, 7.851, 18.444], [9.428, 9.42, 13.308], [3.895, 1.285, 16.646]]}, "run_times": ["melt and quench of 2 cells with the learned potential PET-MAD, 64 runs (169 atoms): 2,035 to 5,130 s each on 4 vCPUs (AMD EPYC, Intel Xeon).", "r²SCAN relaxation, 128 runs (169 atoms): 124 to 1,449 s each on 16 vCPUs (AMD EPYC, Intel Xeon).", "HSE06 single point, 4 runs (169 atoms): 440 to 736 s each on 16 vCPUs (AMD EPYC, Intel Xeon)."]}